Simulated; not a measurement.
{"formula": "Fr2GeTe3O12", "space_group": "R-3m", "property": "refractive index and optical absorption", "method": {"name": "r²SCAN by independent particles, moved to HSE06's gap, without excitons, local fields, phonons or spin–orbit coupling", "program": "dft", "known_error": "In our tests on 54 crystals with direct gaps over 1.2 eV, it missed the refractive index measured below the gap by 3% on average, while Abbe numbers were about a quarter too high, and absorption near the edge was often only half the measured."}, "notes": ["If p, d or f levels of Te form a band edge, spin–orbit coupling mixes them, which can brighten a weak or forbidden transition, though not one that parity forbids, and can shrink the spread between polarisations.", "The onsets share the error of HSE06's gap. In our tests on 31 oxides and halides of Zn, Cd, Ga, In, Ge, Sn or Sb, HSE06's gap was nearly always narrower than the measured one, by 0.55 eV on average.", "The remaining notes are on the crystal's structure and ground state.", "Nearly all the compounds of Fr from which the hull is built are copies of like elements' compounds, so a missing competing phase is likelier than usual.", "The gap in r²SCAN is typically 20 to 30% too narrow, by our tests."], "values": {"refractive_index_at_long_wavelengths": 1.93, "electronic_permittivity": 3.74, "refractive_index_at_589_nm": 1.99, "refractive_index_at_589_nm_by_polarisation": {"across c": 1.97, "along c": 2.01}, "birefringence_at_long_wavelengths": 0.04, "birefringence_at_589_nm": 0.04, "abbe_number": null, "onset_of_direct_absorption_at_1_per_μm_eV": 2.97, "onset_above_band_gap_eV": 0.77, "onset_of_direct_absorption_at_10_per_μm_eV": 4.36, "direct_absorption_at_589_nm_per_μm": 0, "efficiency_of_an_ideal_solar_cell_0.5_μm_thick_by_direct_absorption_percent": 3.5}, "structure": {"cell": {"a": 7.223, "c": 17.097}, "sites": [["Fr", "6c", 0, 0, 0.372], ["Ge", "3a", 0, 0, 0], ["Te", "9d", 0.5, 0, 0.5], ["O", "18h", 0.127, 0.873, 0.9395], ["O", "18h", 0.1294, 0.8706, 0.1933]], "relaxed_in": "r²SCAN", "starting_structure": "a guess, made by putting other elements into another crystal's structure, with its cell estimated from like compounds, by learned potentials and a fit to DFT's volumes"}, "ground_state": {"method": "r²SCAN", "program": "dft", "energy_above_hull_meV_per_atom": 0, "magnetic_order": "none"}, "notes_on_the_results": {"notes": ["Every transition is moved up by 1.04 eV, which makes the least direct gap 2.51 eV, as in HSE06. The band gap in HSE06 is 2.20 eV, and without phonons nothing is absorbed between the two.", "The transition across r²SCAN's least direct gap, at Γ, is forbidden or nearly so: its Kane energy 2|p|²/m is under 0.01 eV. The first transition at that point whose mean Kane energy is 1 eV or more lies 0.44 eV higher.", "Direct absorption that is under 1 per μm, but can still matter in a thick piece, begins at the least direct gap of 2.51 eV.", "Some polarisation reaches 1 per μm at 2.96 eV, and at 3.26 eV all of them do, a spread of 0.31 eV. By axis, it is first reached at 2.96 eV across c and 3.26 eV along c.", "Up to 10 eV, the mean ε₂, smoothed by 0.1 eV, has a peak of 1.5 at 6.5 eV.", "The mean index rises by 0.0511 from 656 to 486 nm, for an Abbe number of 19.3, which doesn't count, since the crystal absorbs at or near those wavelengths.", "Sunlight (AM1.5G) offers 10.6 mA/cm² above the band gap of 2.20 eV, of which a film 500 nm thick on a mirror, with no reflection at its front, absorbs 2.1 by direct transitions. With only the radiative loss of a perfect absorber with that gap, a film's efficiency would be 3.5%. With so indirect a gap a real film also absorbs with a phonon's help, as silicon does, and could be far more efficient."]}, "run_times": {"this_property": ["HSE06 single point with band energies (18 atoms, 4×4×4 k-mesh, bands at 1 k-point): 27 s on 32 vCPUs (AMD EPYC).", "r²SCAN single point with independent-particle optics, 2 runs (18 atoms, 4×4×4 k-mesh): 24 s (1 k-point for the optics, 24 empty bands) and 9.1 min (55 empty bands, k·p interpolation between the k-points) on 4 vCPUs (Intel Xeon).", "Together these used 52 vCPU-minutes."]}}